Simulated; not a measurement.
{"formula": "Hf4VRu5", "space_group": "P4/mmm", "property": "Mössbauer parameters", "of": {"nucleus": "99Ru"}, "method": {"name": "r²SCAN", "program": "dft", "known_error": "In our tests its isomer shifts missed 11 measured ones by 0.06 mm/s on average, of a range of 1.9."}, "notes": ["The parameters are for atoms at rest. Velocities are for the γ ray of 89.4 keV. The coupling is eQVzz, for the excited level's tabulated quadrupole moment Q of +231 mb (Stone, IAEA, INDC(NDS)-0833, 2021). A site's number counts its element's sites in the structure's order.", "The hyperfine field rests on the calculated magnetic order, leaves out its orbital and dipolar parts, which can be as large, and isn't given as a value. In our tests on two oxides, with parallel spins, it was 0.9 and 2.9 times the measured one.", "The isomer shift is against Ru metal, from the density at the nucleus by a straight line that is fitted to the measured shifts of 11 sites. Four of those are complex ions, which we calculated in salts of our own choice. We haven't compared this nucleus's calculated couplings with measured ones.", "Spin–orbit coupling is left out, which can move the gradients at and beside Hf. In our tests it moved some heavy elements' by next to nothing, and Bi's in Bi₂Se₃ by over half.", "The gradients are those of the magnetic state, whose order, uneven filling of the orbitals or slight distortion can give a site a gradient or an asymmetry that the structure's symmetry forbids.", "The remaining notes are on the crystal's structure and ground state.", "r²SCAN can give a metal moments that are too large, or that the real one lacks, and can choose the wrong order."], "values": {"sites": {"Ru1": {"isomer_shift_mm_per_s": -0.08, "quadrupole_coupling_mm_per_s": 0.13, "Vzz_1e21_V_per_m2": 1.7, "asymmetry": 0.08, "Vzz_axis": "along c", "contact_hyperfine_field_T": null}, "Ru2": {"isomer_shift_mm_per_s": -0.07, "quadrupole_coupling_mm_per_s": -0.45, "Vzz_1e21_V_per_m2": -5.78, "asymmetry": 0.03, "Vzz_axis": "along c (towards a neighbouring Ru)", "contact_hyperfine_field_T": null}, "Ru3": {"isomer_shift_mm_per_s": -0.08, "quadrupole_coupling_mm_per_s": 0.14, "Vzz_1e21_V_per_m2": 1.87, "asymmetry": 0.01, "Vzz_axis": "along c", "contact_hyperfine_field_T": null}}, "mean_isomer_shift_mm_per_s": -0.08}, "structure": {"cell": {"a": 3.198, "c": 15.844}, "sites": [["Hf", "2g", 0, 0, 0.1918], ["Hf", "2g", 0, 0, 0.3972], ["V", "1a", 0, 0, 0], ["Ru", "1d", 0.5, 0.5, 0.5], ["Ru", "2h", 0.5, 0.5, 0.0909], ["Ru", "2h", 0.5, 0.5, 0.2953]], "relaxed_in": "r²SCAN", "starting_structure": "a guess, made by putting other elements into a known structure and scaling its cell"}, "ground_state": {"method": "r²SCAN", "program": "dft", "energy_above_hull_meV_per_atom": 44, "magnetic_order": "antiferromagnetic"}, "notes_on_the_results": {"notes": ["At Ru1, a coarser mesh of k-points changes the quadrupole coupling by 0.02 mm/s.", "At Ru1 the calculation gives a contact hyperfine field of zero.", "At Ru2 the calculation gives a contact hyperfine field of zero.", "At Ru3, a coarser mesh of k-points changes the quadrupole coupling by 0.01 mm/s.", "At Ru3 the calculation gives a contact hyperfine field of zero.", "By Löwdin's projections, Ru1's d orbitals hold 7.42 electrons, and dxy + dx²−y² − (dxz + dyz)/2 − dz² is +0.01, with z along the axis of Vzz; Ru2's d orbitals hold 7.41 electrons, and dxy + dx²−y² − (dxz + dyz)/2 − dz² is −0.08, with z along the axis of Vzz; Ru3's d orbitals hold 7.42 electrons, and dxy + dx²−y² − (dxz + dyz)/2 − dz² is +0.01, with z along the axis of Vzz. These counts move charge from anions to cations, so they compare only between sites with like neighbours, and to about 0.03 electron. A positive imbalance makes Vzz more positive, but uneven p orbitals, which aren't counted, often outweigh it."]}, "run_times": {"this_property": ["r²SCAN single point with electric field gradients, 2 runs (20 atoms, spin-polarised): 96 s (256 k-points) and 2.2 min (680 k-points) on 16 vCPUs (Intel Xeon).", "r²SCAN single point (20 atoms, 512 k-points, spin-polarised): 3.2 min on 16 vCPUs (Intel Xeon).", "Together these used 1.8 vCPU-hours."]}}